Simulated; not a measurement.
{"formula": "Sc4Rh3", "space_group": "R-3m", "property": "optical response and colour of a metal", "method": {"name": "r²SCAN", "program": "dft", "known_error": "In our tests on 21 metals, its reflectance near 633 nm missed the measured one by 4 percentage points in the median, but by 19 to 28 in copper, TiN and AuAl₂, and in an earlier test by 38 in VN."}, "notes": ["The spectrum is that of independent particles, without local fields or spin–orbit coupling. The free electrons' damping isn't calculated, but taken as 0.1 eV. The transitions between bands are smeared by 0.1 eV, and their lifetimes, which would smooth peaks and dips, are left out.", "A reflectance is a flat surface's at normal incidence, and the colour is that of its mirror reflection in daylight. They and ε are means over polarisations. The film is free-standing and has that mean ε, and the sunlight is AM1.5G. The sphere is far smaller than the wavelength, and a value for a range is a mean over photon energy. The dip is the lowest clear local minimum from 390 to 750 nm, and its place is only rough.", "The lowest plasmon is taken as the first energy at which ε₁ rises through zero with an ε₂ under 2, or under 5 if that zero is sharp. The strongest peak of energy loss can lie far higher. Over 8 eV ε₁ often grazes zero, so the plasmon can be many eV wide, and another zero could have counted. Its energy hasn't been tested against measurement."], "values": {"unscreened_plasma_energy_of_free_electrons_eV": 3.72, "least_unscreened_plasma_energy_over_polarisations_eV": 3.57, "polarisation_of_plasmon_and_onset": "along c", "lowest_plasmon_eV": 10.83, "interband_onset_eV": null, "reflectance_percent": {"450 nm": 37, "550 nm": 52, "633 nm": 55, "650 nm": 56}, "permittivity_at_633_nm": {"ε1": -3.5, "ε2": 16}, "dip_in_reflectance": {"wavelength_nm": 390, "reflectance_percent": 35}, "interband_ε2": {"0.5 eV": 39, "0.75 eV": 36, "1 eV": 40, "1.25 eV": 33, "1.5 eV": 26, "2 eV": 15, "3 eV": 9.6, "5 eV": 10}, "plasmonic_quality_−ε1/ε2_at_633_nm": 0.22, "colour_CIELAB": {"L*": 77, "a*": -2, "b*": 15, "C*": 15}, "sunlight_absorbed_by_an_opaque_piece_percent": 44, "daylight_through_a_10_nm_film_percent": 33, "width_of_hyperbolic_range_eV": 0.0, "absorption_of_a_small_sphere_in_water_um2_per_um3": {"400 to 700 nm": 20, "700 to 1350 nm": 5.1}, "mean_interband_ε2_from_800_to_2500_nm": 35}, "structure": {"cell": {"a": 4.506, "c": 22.202}, "sites": [["Sc", "6c", 0, 0, 0.1262], ["Sc", "6c", 0, 0, 0.3773], ["Rh", "3a", 0, 0, 0], ["Rh", "6c", 0, 0, 0.2517]], "relaxed_in": "r²SCAN", "starting_structure": "a calculated one from the Alexandria database"}, "ground_state": {"method": "r²SCAN", "program": "dft", "energy_above_hull_meV_per_atom": 39, "magnetic_order": "none"}, "notes_on_the_results": {"notes": ["The free electrons' plasma energy is 3.72 eV (3.6 across c and 4.0 along c). The plasmon is given for light polarised along c, where the crystal conducts best. That polarisation's ε₁ first rises through zero at 0.68 eV, but with an ε₂ of 37 that is too damped to count as a plasmon. The lowest zero that is sharp, or has little loss, is the plasmon at 10.83 eV.", "Up to 8 eV, the mean ε₂ of the transitions between bands has a local peak of 18 at 4.2 eV. For light polarised along c, the ε₂ of the transitions between bands is already over 1 at 0.3 eV, the lowest energy that is looked at, so no onset is given. A clear window, in which it stays under 1 just above the plasmon, is looked for only where the plasmon lies under 5 eV.", "At 633 nm, depending on the polarisation, it reflects 56% across c and 52% along c, a contrast of 4 points.", "Between 0.5 and 5 eV, a small sphere of it in water absorbs with its most prominent peak at 2.51 eV, where its cross-section for each volume is 27 μm² per μm³ and ε is −1.2 + 9.0i for the polarisation that absorbs most. By 5 eV that cross-section has risen further, to 50. The sphere's plasmon needs ε₁ near −3.5 and a small ε₂.", "From 0.84 eV to 1.11 eV, ε₁ is negative for one polarisation and positive for another, and that is the widest of several such stretches. But to count as hyperbolic it has to be larger in size than ε₂ in both, and no such range is 0.05 eV wide. Within that stretch it comes nearest at 0.99 eV, where ε is 6.8 + 43i across c and −5.6 + 37i along c."]}, "run_times": {"this_property": ["r²SCAN single point with independent-particle optics (7 atoms, 500 k-points, 123 bands, k·p interpolation between the k-points): 52 s on 4 vCPUs (Intel Xeon)."]}}